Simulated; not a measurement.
{"formula": "CoP3O9", "space_group": "P-1", "property": "electric field gradients and quadrupole couplings", "method": {"name": "r²SCAN+U (U = 2.3 eV on Co)", "program": "dft", "known_error": "In our tests on 74 crystals, none a known magnet or with a U, 83 quadrupole couplings lay typically 10% from the measured ones, but small ones can be far off, and in four salts with nearly degenerate d orbitals Fe's Mössbauer splittings were mostly 1.6 to 3 times too large."}, "notes": ["The gradients are for atoms at rest. Vzz is the tensor's principal value of largest size. A coupling is the size of eQVzz/h, for the isotope's tabulated quadrupole moment Q (Stone, IAEA, INDC(NDS)-0833, 2021). A site's number counts its element's sites in the structure's order.", "The gradients are those of the magnetic state, whose order, uneven filling of the orbitals or slight distortion can give a site a gradient or an asymmetry that the structure's symmetry forbids. Where it makes a site's atoms differ, the largest is given. An NQR line leaves out the hyperfine field of that order, which would split it.", "The remaining notes are on the crystal's structure and ground state.", "In our tests on oxides, the gap in r²SCAN with a U missed measured ones by 0.5 eV on average, and was about as often too wide as too narrow.", "r²SCAN+U can choose the wrong magnetic order, or give one to a crystal that really has none."], "caution": "The crystal's structure or ground state is in some doubt; see the notes after the results.", "structure": {"cell": {"a": 6.546, "b": 6.814, "c": 7.25, "alpha": 102.47, "beta": 93.19, "gamma": 93.69}, "sites": [["Co", "2i", 0.1532, 0.0936, 0.3608], ["P", "2i", 0.145, 0.2047, 0.9471], ["P", "2i", 0.3377, 0.4419, 0.7012], ["P", "2i", 0.3371, 0.8836, 0.7021], ["O", "2i", 0.0508, 0.8559, 0.1787], ["O", "2i", 0.1226, 0.2476, 0.1539], ["O", "2i", 0.1686, 0.9171, 0.5625], ["O", "2i", 0.1788, 0.3326, 0.5457], ["O", "2i", 0.2593, 0.3943, 0.8966], ["O", "2i", 0.2879, 0.6731, 0.7487], ["O", "2i", 0.2999, 0.0306, 0.8993], ["O", "2i", 0.4467, 0.0778, 0.3362], ["O", "2i", 0.4461, 0.5903, 0.3191]], "relaxed_in": "r²SCAN+U (U = 2.3 eV on Co)", "starting_structure": "a calculated one from the Alexandria database"}, "values": {"sites": {"Co": {"Vzz_1e21_V_per_m2": 13.0, "asymmetry": 0.04, "Vzz_axis": "towards a neighbouring O", "isotope": "59Co", "quadrupole_coupling_size_MHz": 132, "highest_NQR_line_MHz": 28.2}, "P1": {"Vzz_1e21_V_per_m2": -6.2, "asymmetry": 0.79}, "P2": {"Vzz_1e21_V_per_m2": -8.03, "asymmetry": 0.38}, "P3": {"Vzz_1e21_V_per_m2": -6.0, "asymmetry": 0.36}, "O1": {"Vzz_1e21_V_per_m2": 9.64, "asymmetry": 0.4, "isotope": "17O", "quadrupole_coupling_size_MHz": 5.97, "highest_NQR_line_MHz": 1.74}, "O2": {"Vzz_1e21_V_per_m2": 9.92, "asymmetry": 0.3, "isotope": "17O", "quadrupole_coupling_size_MHz": 6.14, "highest_NQR_line_MHz": 1.81}, "O3": {"Vzz_1e21_V_per_m2": 9.27, "asymmetry": 0.71, "isotope": "17O", "quadrupole_coupling_size_MHz": 5.74, "highest_NQR_line_MHz": 1.59}, "O4": {"Vzz_1e21_V_per_m2": 9.64, "asymmetry": 0.27, "isotope": "17O", "quadrupole_coupling_size_MHz": 5.97, "highest_NQR_line_MHz": 1.77}, "O5": {"Vzz_1e21_V_per_m2": 13.8, "asymmetry": 0.39, "isotope": "17O", "quadrupole_coupling_size_MHz": 8.56, "highest_NQR_line_MHz": 2.5}, "O6": {"Vzz_1e21_V_per_m2": 14.8, "asymmetry": 0.21, "isotope": "17O", "quadrupole_coupling_size_MHz": 9.18, "highest_NQR_line_MHz": 2.73}, "O7": {"Vzz_1e21_V_per_m2": 13.5, "asymmetry": 0.38, "isotope": "17O", "quadrupole_coupling_size_MHz": 8.37, "highest_NQR_line_MHz": 2.44}, "O8": {"Vzz_1e21_V_per_m2": 10.8, "asymmetry": 0.14, "isotope": "17O", "quadrupole_coupling_size_MHz": 6.69, "highest_NQR_line_MHz": 2.0}, "O9": {"Vzz_1e21_V_per_m2": 6.83, "asymmetry": 0.11, "isotope": "17O", "quadrupole_coupling_size_MHz": 4.23, "highest_NQR_line_MHz": 1.26}}}, "ground_state": {"method": "r²SCAN+U", "program": "dft", "energy_above_hull_meV_per_atom": 48, "magnetic_order": "antiferromagnetic", "kind_of_order_is_decided_in_this_method": false}, "notes_on_the_results": {"notes": ["By Löwdin's projections, Co's d orbitals hold 6.79 electrons, and dxy + dx²−y² − (dxz + dyz)/2 − dz² is +0.66, with z along the axis of Vzz. These counts move charge from anions to cations, so they compare only between sites with like neighbours, and to about 0.03 electron. A positive imbalance makes Vzz more positive, but uneven p orbitals, which aren't counted, often outweigh it.", "The remaining notes are on the crystal's structure and ground state.", "The crystal lies 48 meV per atom above another structure of this formula, one from the Materials Project in space group Pbcm.", "The electrons with a U may settle in several states, and this is the lowest that a search found in this cell."]}, "run_times": {"this_property": ["r²SCAN+U single point with electric field gradients (52 atoms, 80 k-points, spin-polarised): 2.6 min on 16 vCPUs (Intel Xeon).", "r²SCAN+U single point (52 atoms, 80 k-points, spin-polarised): 3.8 min on 16 vCPUs (Intel Xeon).", "Together these used 1.7 vCPU-hours."]}}